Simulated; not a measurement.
{"formula": "Cs3Li2ScBr8", "space_group": "P-3m1", "property": "spin–orbit splittings at the band edges", "method": {"name": "r²SCAN with spin–orbit coupling", "program": "dft", "known_error": "In our tests on 11 semiconductors with no atom heavier than tellurium, r²SCAN's split-off energies were typically 5% under the measured ones (in Carrier and Wei, arXiv:cond-mat/0403409), while its gaps are usually too narrow, and its spin splittings have had only one test against measurement (Sakano et al., arXiv:1205.3005)."}, "notes": ["The bands, and so the gap, were made self-consistent with spin–orbit coupling, with no atom moved.", "The crystal has an inversion, which with time reversal keeps every level twofold, so no band's spins are split.", "The remaining notes are on the crystal's structure and ground state.", "The gap of a halide in r²SCAN+rVV10 is typically 25 to 35% too narrow, by our tests."], "structure": {"cell": {"a": 7.532, "c": 9.902}, "sites": [["Cs", "1a", 0, 0, 0], ["Cs", "2d", "1/3", "2/3", 0.3604], ["Li", "2d", "1/3", "2/3", 0.7872], ["Sc", "1b", 0, 0, 0.5], ["Br", "2d", "1/3", "2/3", 0.0218], ["Br", "6i", 0.1617, 0.8383, 0.6602]], "relaxed_in": "r²SCAN+rVV10", "starting_structure": "a calculated one from the Alexandria database"}, "values": {"r²SCAN_gap_without_the_coupling_eV": 2.55, "r²SCAN_gap_with_the_coupling_eV": 2.47, "valence_top_at": "Γ", "conduction_bottom_at": "Γ", "valence_spin_splitting_meV": 0, "valence_spin_splitting_coefficient_α_eV_Å": 0, "conduction_spin_splitting_meV": 0, "conduction_spin_splitting_coefficient_α_eV_Å": 0}, "ground_state": {"method": "r²SCAN+rVV10", "program": "dft", "energy_above_hull_meV_per_atom": 75, "magnetic_order": "none"}, "notes_on_the_results": {"notes": ["Without the coupling, the conduction edge at Γ has three levels within 18 meV. With it, the second pair of levels there lies 13 meV higher than the first, and the third 39 meV higher. The closest fit to one threefold level has a split-off energy of 30 meV, with the reverse of the coupling's sign in p orbitals. That doesn't count as a value, since unrelated levels can fit so small an energy by chance.", "Without the coupling, the valence edge isn't a threefold level that lies clear of the other bands, so it gets no split-off energy."]}, "run_times": {"this_property": ["r²SCAN single point, 2 runs (14 atoms): 9 s (18 k-points) and 11 s (100 k-points) on 4 vCPUs (Intel Xeon).", "r²SCAN single point with band energies, 2 runs (14 atoms, 18 k-points): 18 s (bands at 16 k-points) and 22 s (bands at 25 k-points) on 4 vCPUs (Intel Xeon).", "r²SCAN+SOC single point with band energies (14 atoms, 18 k-points, with a search for the band edges over many further k-points): 8 s on 16 vCPUs (AMD EPYC).", "Together these used 6.1 vCPU-minutes."]}}